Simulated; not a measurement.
{"formula": "Li9Mg3(PO4)4F3", "space_group": "P6_3", "property": "spin–orbit splittings at the band edges", "method": {"name": "r²SCAN with spin–orbit coupling", "program": "dft", "known_error": "In our tests on 11 semiconductors with no atom heavier than tellurium, r²SCAN's split-off energies were typically 5% under the measured ones (in Carrier and Wei, arXiv:cond-mat/0403409), while its gaps are usually too narrow, and its spin splittings have had only one test against measurement (Sakano et al., arXiv:1205.3005)."}, "notes": ["The bands, and so the gap, were made self-consistent with spin–orbit coupling, with no atom moved.", "The remaining notes are on the crystal's structure and ground state.", "The gap in r²SCAN is typically 20 to 30% too narrow, by our tests."], "structure": {"cell": {"a": 12.597, "c": 5.005}, "sites": [["Li", "6c", 0.0819, 0.168, 0], ["Li", "6c", 0.0872, 0.419, 0.0858], ["Li", "6c", 0.1752, 0.5649, 0.5507], ["Mg", "6c", 0.0664, 0.6406, 0.0839], ["P", "2b", "1/3", "2/3", 0.0582], ["P", "6c", 0.1524, 0.8337, 0.5979], ["O", "2b", "1/3", "2/3", 0.7485], ["O", "6c", 0.0711, 0.7154, 0.4445], ["O", "6c", 0.0846, 0.1773, 0.5988], ["O", "6c", 0.0992, 0.3803, 0.4708], ["O", "6c", 0.1648, 0.8057, 0.895], ["O", "6c", 0.2019, 0.6039, 0.1682], ["F", "6c", 0.0409, 0.5241, 0.7749]], "relaxed_in": "r²SCAN", "starting_structure": "a calculated one from the Materials Project"}, "values": {"r²SCAN_gap_without_the_coupling_eV": 6.55, "r²SCAN_gap_with_the_coupling_eV": 6.55, "valence_top_at": "K", "conduction_bottom_at": "Γ", "valence_spin_splitting_meV": 0, "conduction_spin_splitting_meV": 0, "conduction_spin_splitting_coefficient_α_eV_Å": "under 0.05"}, "ground_state": {"method": "r²SCAN", "program": "dft", "energy_above_hull_meV_per_atom": 8, "magnetic_order": "none"}, "notes_on_the_results": {"notes": ["Without the coupling, neither edge is a threefold level that lies clear of the other bands, so no split-off energy is given.", "Spins at the valence edge: the band's two branches lie within 1 meV of each other. The edge is a valley away from the k-points at which time reversal makes them meet, so it has no linear coefficient.", "Spins at the conduction edge: the band's two branches lie within 1 meV of each other. Near Γ they have no splitting that is linear in k, or one with a coefficient under 0.05 eV Å."]}, "run_times": {"this_property": ["r²SCAN+SOC single point with band energies (70 atoms, 20 k-points, with a search for the band edges over many further k-points): 3.6 min on 16 vCPUs (AMD EPYC)."]}}